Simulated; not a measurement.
{"formula": "TiRhSn", "space_group": "Cm", "property": "lattice thermal conductivity", "of": {"temperature_K": 300}, "method": {"name": "the phonons' Boltzmann equation with three-phonon, four-phonon and isotope scattering, and wave-like tunnelling between branches, on forces from r²SCAN", "program": "The DFT code, phono3py 4.13 and FourPhonon 1.3, with our own scripts for the force constants", "known_error": "In our test of r²SCAN near 300 K on 44 crystals that are bonded in three dimensions, it lay typically 13% above single crystals' measured values and 50% above polycrystals', and one in ten was off by a factor of 2."}, "notes": ["The crystal is taken as perfectly ordered, and any mixing of its elements on one kind of site, as in a solid solution, would usually lower the conductivity, and greatly if their masses differ widely.", "The conductivity is a mean over directions, for the perfect lattice as it is at 0 K, whether or not that survives to this temperature.", "The force constants were fitted to the forces in 244 randomly displaced supercells, with Born charges found by perturbation theory with r²SCAN.", "The strongest bonds set the cubic forces' share, which says little of a loosely held atom.", "The carriers' medians are weighted by the heat that each mode carries, and that of the free path needn't be the product of the other two. These medians follow whichever modes still carry the heat, so more scattering can raise them.", "Branches are counted from the lowest at each wavevector.", "The phonons' mesh has 2,106 wavevectors, and a listed mode's share of the heat is that of all its equivalent wavevectors together. The modes nearest Γ also stand for the longer waves that the mesh misses, so their shares, and those of the lowest frequencies, depend on the mesh.", "Tunnelling between branches is in the conductivity, and is left out of the shares of the heat and of the medians.", "The grains' walls are taken to scatter every phonon. The values by axis within one grain include tunnelling.", "An element's sites are numbered in the order in which the structure lists them.", "Wavevectors q are in the reciprocal axes of the conventional cell.", "The values leave out spin–orbit coupling.", "The remaining notes are on the crystal's structure and ground state.", "In an intermetallic compound, boride, carbide or silicide of a transition metal, the gap in r²SCAN can be too wide as well as too narrow."], "caution": "The crystal's structure or ground state is in some doubt; see the notes after the results.", "structure": {"cell": {"a": 7.623, "b": 4.558, "c": 7.379, "beta": 120.02}, "sites": [["Ti", "2a", 0, 0, 0], ["Ti", "2a", 0.0903, 0, 0.5103], ["Rh", "2a", 0.2863, 0, 0.9127], ["Rh", "2a", 0.3385, 0, 0.3526], ["Sn", "2a", 0.5549, 0, 0.7695], ["Sn", "2a", 0.6439, 0, 0.2819]], "relaxed_in": "r²SCAN", "starting_structure": "a calculated one from the Alexandria database"}, "values": {"conductivity_W_per_m_K": 8.1, "conductivity_by_axis_W_per_m_K": {"a": 8.2, "b": 9.3, "c": 6.4}, "principal_conductivities_W_per_m_K": [6.4, 8.7, 9.3], "isotopically_pure_conductivity_W_per_m_K": 8.3, "conductivity_in_100_nm_grains_W_per_m_K": 4.8, "conductivity_by_axis_within_one_100_nm_grain_W_per_m_K": {"a": 4.9, "b": 5.8, "c": 3.7}, "frequency_below_which_heat_is_carried_in_100_nm_grains_cm-1": {"50%": 74, "90%": 165}, "percent_of_heat_by_the_lowest_three_branches_in_100_nm_grains": 68, "lattice_thermal_diffusivity_mm2_per_s": 3.9, "isochoric_heat_capacity_MJ_per_m3_K": 2.1, "heat_carriers": {"median_free_path_nm": 55, "median_speed_km_per_s": 2.5, "median_lifetime_ps": 20, "percent_of_heat_capacity_that_carries_half_the_heat": 1.2}, "frequency_below_which_heat_is_carried_cm-1": {"50%": 59, "90%": 127}, "percent_of_heat_by_frequency_cm-1": {"0 to 20": 7, "20 to 40": 21, "40 to 60": 24, "60 to 80": 20, "80 to 100": 10, "100 to 120": 6, "120 to 140": 4, "140 to 160": 1, "160 to 180": 2, "over 180": 5}, "percent_of_heat_by_branch": {"1": 24, "2": 26, "3": 28, "4": 4, "5": 7, "6": 3, "7 to 18": 7}, "modes_that_carry_the_most_heat": [{"branch": 3, "at": "q = (0, 0, 1/9)", "equivalent_wavevectors": 2, "frequency_cm-1": 29, "speed_km_per_s": 4.9, "lifetime_ps": 100, "percent_of_heat": 1.9}, {"branch": 3, "at": "q = (0, 1/13, 0)", "equivalent_wavevectors": 2, "frequency_cm-1": 31, "speed_km_per_s": 5.5, "lifetime_ps": 69, "percent_of_heat": 1.8}, {"branch": 3, "at": "q = (1/9, 1/13, 0)", "equivalent_wavevectors": 4, "frequency_cm-1": 43, "speed_km_per_s": 5.2, "lifetime_ps": 45, "percent_of_heat": 1.7}, {"branch": 3, "at": "q = (0, 1/13, 1/9)", "equivalent_wavevectors": 4, "frequency_cm-1": 41, "speed_km_per_s": 5.0, "lifetime_ps": 46, "percent_of_heat": 1.6}, {"branch": 3, "at": "q = (1/9, 0, −1/9)", "equivalent_wavevectors": 2, "frequency_cm-1": 28, "speed_km_per_s": 4.9, "lifetime_ps": 84, "percent_of_heat": 1.6}, {"branch": 3, "at": "q = (1/9, 0, 0)", "equivalent_wavevectors": 2, "frequency_cm-1": 33, "speed_km_per_s": 5.8, "lifetime_ps": 61, "percent_of_heat": 1.6}, {"branch": 3, "at": "q = (1/9, 1/13, −1/9)", "equivalent_wavevectors": 4, "frequency_cm-1": 41, "speed_km_per_s": 5.1, "lifetime_ps": 42, "percent_of_heat": 1.5}, {"branch": 1, "at": "q = (0, 1/13, 0)", "equivalent_wavevectors": 2, "frequency_cm-1": 15, "speed_km_per_s": 2.7, "lifetime_ps": 170, "percent_of_heat": 1.1}], "heat_capacity_weighted_anharmonic_linewidth_percent_of_frequency": 0.67, "cubic_forces_at_classical_thermal_displacements_percent_of_harmonic": 15, "four_phonon_percent_of_heat_carrying_phonons_scattering": 4, "tunnelling_percent_of_conductivity": 1}, "ground_state": {"method": "r²SCAN", "program": "dft", "energy_above_hull_meV_per_atom": 9, "magnetic_order": "none"}, "notes_on_the_results": {"notes": ["The direction of the lowest principal value lies 3° from c.", "The conductivity would be 4% higher without four-phonon scattering, and 1% lower in the relaxation-time approximation.", "Our own correction for the longest sound waves, which phono3py's mesh samples poorly, gives 10% of the conductivity.", "By the fitted force constants, the lowest optical mode at Γ is 93 cm⁻¹, moving the atoms mostly along a, with 53% of its kinetic energy on Sn (32% on Sn2 and 21% on Sn1), 36% on Rh (19% on Rh2 and 16% on Rh1) and 11% on Ti; and the lowest mode of the waves that double the cell, at q = (0, 0, 1/2), is 61 cm⁻¹, moving the atoms mostly along b, with 46% of its kinetic energy on Rh (26% on Rh2 and 20% on Rh1), 42% on Sn (27% on Sn2 and 14% on Sn1) and 12% on Ti (11% on Ti1). A mode can be low because its atoms are heavy, so these shares needn't show which atom is held most loosely.", "A separate calculation of its harmonic spectrum, by frozen waves, found no imaginary mode at its own wavevectors.", "The remaining notes are on the crystal's structure and ground state.", "Learned potentials relaxed some other structures of this formula and put them higher, and DFT didn't calculate them, so one may still be lower."]}, "run_times": {"this_property": ["Drawing of randomly displaced supercells: 1 s on 4 vCPUs (AMD EPYC).", "r²SCAN single point, 248 runs: from 9 s (18 atoms, 54 k-points) to 38 s (30 atoms, 80 k-points) on 16 vCPUs (AMD EPYC), summing to 78 min.", "r²SCAN DFPT permittivity and Born charges with their ground state (6 atoms, 375 k-points, further k-points of its own for the field's response): 46 s on 16 vCPUs (AMD EPYC).", "phono3py and FourPhonon, phonon Boltzmann transport with three-phonon scattering and randomly sampled four-phonon processes, after a fit of force constants to given forces (6 atoms, 2,106 three-phonon q-points): 6.9 min on 16 vCPUs (Intel Xeon).", "Together these used 23 vCPU-hours."]}}